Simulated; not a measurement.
{"formula": "Na2TlSn2Cl7", "space_group": "Imm2", "property": "refractive index and optical absorption", "method": {"name": "r²SCAN+rVV10 by independent particles, moved to HSE06's gap, without excitons, local fields, phonons or spin–orbit coupling", "program": "dft", "known_error": "In our tests on 54 crystals with direct gaps over 1.2 eV, it missed the refractive index measured below the gap by 3% on average, while Abbe numbers were about a quarter too high, and absorption near the edge was often only half the measured."}, "notes": ["If p, d or f levels of Tl form a band edge, spin–orbit coupling mixes them, which can shrink the spread between polarisations.", "The onsets share the error of HSE06's gap. In our tests on 31 oxides and halides of Zn, Cd, Ga, In, Ge, Sn or Sb, HSE06's gap was nearly always narrower than the measured one, by 0.55 eV on average.", "If this is a halide perovskite, its gap with the coupling is far too narrow: in our tests by 0.5 eV with germanium, and in static cubic cells by 1.1 to 2.1 with tin and 1.5 with lead.", "Coordinates of k are in the reciprocal axes of the conventional cell.", "The remaining notes are on the crystal's structure and ground state.", "Without spin–orbit coupling, the gap in r²SCAN+rVV10 of a halide of Tl or Pb is typically about 10% too narrow.", "With spin–orbit coupling a gap in r²SCAN+rVV10 is usually too narrow, so it needn't be nearer the real one than the gap without."], "caution": "Some of these results are doubtful; see the notes after them.", "structure": {"cell": {"a": 5.582, "b": 22.21, "c": 5.678}, "sites": [["Na", "4d", 0, 0.2487, 0], ["Tl", "2a", 0, 0, 0.3484], ["Sn", "4d", 0, 0.3772, 0.4904], ["Cl", "2b", 0, 0.5, 0.5647], ["Cl", "4d", 0, 0.119, 0.0136], ["Cl", "4d", 0, 0.2505, 0.5014], ["Cl", "4d", 0, 0.3739, 0.9417]], "relaxed_in": "r²SCAN+rVV10", "starting_structure": "a calculated one from the Alexandria database"}, "values": {"refractive_index_at_long_wavelengths": 2.03, "electronic_permittivity": 4.12, "refractive_index_at_589_nm": 2.2, "refractive_index_at_589_nm_by_polarisation": {"along a": 2.36, "along b": 2.08, "along c": 2.15}, "birefringence_at_long_wavelengths": 0.133, "birefringence_at_589_nm": 0.281, "abbe_number": null, "onset_of_direct_absorption_at_1_per_μm_eV": 2.48, "onset_above_band_gap_eV": 0.0, "onset_of_direct_absorption_at_10_per_μm_eV": 3.02, "direct_absorption_at_589_nm_per_μm": 0, "efficiency_of_an_ideal_solar_cell_0.5_μm_thick_by_direct_absorption_percent": 12.8}, "ground_state": {"method": "r²SCAN+rVV10", "program": "dft", "energy_above_hull_meV_per_atom": 67, "magnetic_order": "none"}, "notes_on_the_results": {"notes": ["Every transition is moved up by 0.39 eV, which makes the least direct gap 2.48 eV, as in HSE06. That is also its band gap.", "The transition across r²SCAN+rVV10's least direct gap, at the zone-boundary point k = (0.5, 0.5, 0.5), is allowed: its Kane energy 2|p|²/m is 2.94 eV, as a mean over polarisations (8.6 along a, 0.23 along b and 0.00 along c).", "Some polarisation reaches 1 per μm at 2.48 eV, and at 2.85 eV all of them do, a spread of 0.37 eV. By axis, it is first reached at 2.48 eV along a, 2.85 eV along b and 2.74 eV along c.", "Up to 9 eV, the mean ε₂, smoothed by 0.1 eV, has peaks of 3.4 at 4.1 eV and 5.6 at 6.8 eV.", "The mean index rises by 0.2350 from 656 to 486 nm, for an Abbe number of 5.1, which doesn't count, since the crystal absorbs at or near those wavelengths.", "Sunlight (AM1.5G) offers 6.4 mA/cm² above the band gap of 2.48 eV, of which a film 500 nm thick on a mirror, with no reflection at its front, absorbs 6.3. With only the radiative loss of a perfect absorber with that gap, a film's efficiency would be 12.8%.", "Spin–orbit coupling, which is left out, narrows the least direct gap by 0.13 eV, and may move the onsets by as much."]}, "run_times": {"this_property": ["HSE06 single point with band energies (12 atoms, 25 k-points, bands at 5 k-points): 22 s on 16 vCPUs (Intel Xeon).", "r²SCAN+rVV10 single point with independent-particle optics (12 atoms, 48 k-points, 24-point k-mesh for the optics, 117 bands, k·p interpolation between the k-points): 73 s on 4 vCPUs (Intel Xeon).", "r²SCAN+rVV10 single point with independent-particle optics (12 atoms, 48 k-points, 1 k-point for the optics, 23 empty bands): 61 s on 4 vCPUs (Intel Xeon).", "Together these used 15 vCPU-minutes."]}}